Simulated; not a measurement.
{"formula": "MgIrPdGa", "space_group": "F-43m", "property": "Bader charges", "method": {"name": "r²SCAN, with Bader's analysis of the density", "program": "our DFT code", "known_error": "In our tests on over 100 crystals, our DFT code's and VASP's mean charges of an element differed by 0.01 e in the median, and by about 0.3 e at most, in perchlorates, where our DFT code's match a calculation with all the electrons."}, "notes": ["A Bader charge is not an oxidation state: in a salt it's usually smaller, and in an alloy it also counts how the atoms share the space.", "Our own script averages the atoms' charges, and gives any maximum of the density on a bond between two like atoms of a non-metal or metalloid to those atoms.", "Electrons between the atoms, as in an electride, count as an atom's unless the density has a maximum there.", "The values leave out spin–orbit coupling."], "caution": "The crystal's structure or ground state is in some doubt; see the notes after the results.", "structure": {"cell": {"a": 6.131}, "sites": [["Mg", "4a", 0, 0, 0], ["Ir", "4c", 0.25, 0.25, 0.25], ["Pd", "4d", 0.75, 0.75, 0.75], ["Ga", "4b", 0.5, 0.5, 0.5]], "relaxed_in": "r²SCAN", "starting_structure": "a calculated one from the Alexandria database"}, "values": {"mean_charges_e": {"Mg": 1.62, "Ir": -1.48, "Pd": -0.74, "Ga": 0.6}, "mean_basin_volumes_Å3": {"Mg": 4.8, "Ir": 22.8, "Pd": 18.2, "Ga": 11.8}}, "ground_state": {"method": "r²SCAN", "program": "our DFT code", "energy_above_hull_meV_per_atom": 28, "magnetic_order": "none"}, "notes_on_the_results": {"notes": ["The remaining notes are on the crystal's structure and ground state.", "Another structure of this formula, one from Alexandria in space group Pmmm, lies 28 meV per atom below the crystal."]}, "run_times": {"this_property": ["Our DFT code, r²SCAN single point with Bader charges (4 atoms, 15×15×15 k-mesh): 13 s on 4 vCPUs (AMD EPYC)."]}}